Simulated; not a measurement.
{"formula": "Ba2Cu5Zn5", "space_group": "Pmmm", "property": "Bader charges", "method": {"name": "r²SCAN, with Bader's analysis of the density", "program": "our DFT code", "known_error": "In our tests on over 100 crystals, our DFT code's and VASP's mean charges of an element differed by 0.01 e in the median, and by about 0.3 e at most, in perchlorates, where our DFT code's match a calculation with all the electrons."}, "notes": ["Sites are numbered by element in the order of the structure's list, and are given only where an element's atoms differ by 0.05 e or more.", "A Bader charge is not an oxidation state: in a salt it's usually smaller, and in an alloy it also counts how the atoms share the space.", "Our own script averages the atoms' charges, and gives any maximum of the density on a bond between two like atoms of a non-metal or metalloid to those atoms.", "Electrons between the atoms, as in an electride, count as an atom's unless the density has a maximum there."], "values": {"mean_charges_e": {"Ba": 1.13, "Cu": -0.32, "Zn": -0.13}, "charges_of_unlike_sites_e": {"Cu1": -0.3, "Cu2": -0.3, "Cu3": -0.35}, "mean_basin_volumes_Å3": {"Ba": 25.0, "Cu": 16.2, "Zn": 17.5}}, "structure": {"cell": {"a": 4.008, "b": 5.625, "c": 9.698}, "sites": [["Ba", "1a", 0, 0, 0], ["Ba", "1g", 0, 0.5, 0.5], ["Cu", "1d", 0.5, 0, 0.5], ["Cu", "2q", 0, 0, 0.3398], ["Cu", "2r", 0, 0.5, 0.1673], ["Zn", "1f", 0.5, 0.5, 0], ["Zn", "4v", 0.5, 0.2461, 0.254]], "relaxed_in": "r²SCAN", "starting_structure": "a calculated one from the Alexandria database"}, "ground_state": {"method": "r²SCAN", "program": "our DFT code", "energy_above_hull_meV_per_atom": 86, "magnetic_order": "none"}, "run_times": {"this_property": ["Our DFT code, r²SCAN single point with Bader charges (12 atoms, 400 k-points): 88 s on 4 vCPUs (Intel Xeon)."]}}